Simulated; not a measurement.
{"formula": "MnNiRh2", "space_group": "I-4m2", "property": "magnetic ground state among collinear orders", "method": {"name": "r²SCAN", "program": "dft", "known_error": "On metals of V to Ni other than oxides and halides in our tests, it told rightly whether a magnet has a net moment or is an antiferromagnet in 82 of 96, made strong magnets' net moments 14% too large on average, and gave moments to 13 of 22 that have no magnetic order. Its competing phases and elements may have used any of our builds. Put on one zero, their energies agreed within 0.13 meV per atom in nine of ten, but about one magnetic run in fifty ended in another state."}, "notes": ["The moments are spins alone, and a site's is that within a sphere whose radius is about 0.4 of its atom's shortest bond.", "A label such as Rh1 counts that element's sites, in the structure's order.", "Plain r²SCAN's moments in the antiferromagnetic metals that we tested were about right where the measured ones are large, but 1 to 2 μB too high where those are about 2 μB or less. Plain r²SCAN also gives moments, small or large, to many metals that have no magnetic order."], "caution": "Some of these results are doubtful; see the notes after them.", "structure": {"cell": {"a": 3.685, "c": 7.635}, "sites": [["Mn", "2a", 0, 0, 0], ["Ni", "2c", 0, 0.5, 0.25], ["Rh", "2b", 0, 0, 0.5], ["Rh", "2d", 0, 0.5, 0.75]], "relaxed_in": "r²SCAN", "starting_structure": "a calculated one from the Alexandria database"}, "values": {"magnetic_order": "antiferromagnetic", "kind_of_order_is_decided_in_this_method": true, "net_moment_μB_per_formula_unit": 0.0, "site_moments_μB": {"Mn": [3.71, -3.71], "Rh1": [0.34, -0.34]}, "list_of_orders": [{"order": "the ground state's order (spins opposed in none of the Mn–Mn pairs at 3.73 Å and all at 4.59 Å)", "energy_meV_per_magnetic_atom": -110}, {"order": "spins opposed in all of the Mn–Mn pairs at 3.73 Å and half at 4.59 Å", "energy_meV_per_magnetic_atom": -56}, {"order": "spins opposed in half of the Mn–Mn pairs at 3.73 Å and 1/4 at 4.59 Å", "energy_meV_per_magnetic_atom": -32}, {"order": "spins opposed in half of the Mn–Mn pairs at 3.73 Å and 3/4 at 4.59 Å", "energy_meV_per_magnetic_atom": -24}, {"order": "parallel spins", "energy_meV_per_magnetic_atom": 0}]}, "ground_state": {"method": "r²SCAN", "program": "dft", "energy_above_hull_meV_per_atom": 46}, "notes_on_the_results": {"notes": ["By their coarse meshes of k-points, the list's energies can be several meV off.", "Spins are parallel out to 3.68 Å, and opposed in all of the Mn–Mn pairs at 4.62 Å and in none at 5.21 Å. The spins form alternating (001) layers, 3.8 Å apart.", "This is the lowest state found from seven collinear starts. The list's distances and energies, per Mn, are from rougher runs with fewer k-points, on the structure relaxed from parallel spins. With the two compared states relaxed and with the full k-points, this state lies 124 meV per Mn below parallel spins. The list leaves out further states, from −21 up."]}}